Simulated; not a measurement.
{"conductor": "TaN (WC type)", "space_group": "P-6m2 (187)", "shape": "a free-standing (0001) film with both faces ending in Ta", "atoms_in_the_bare_cut's_repeat": "Ta5N4", "cover_on_the_upper_face": "H", "nominal_thickness_nm_at_r²SCAN's_lattice": 1.3, "series": ["The (0001) films of TaN (WC type) with both faces ending in Ta, with H on the upper face", "Covers on the 1.30 nm (0001) film of TaN (WC type) with both faces ending in Ta"], "about": "The ballistic conductance counts the channels that are open along the current, with the atoms at rest. It's the most that this perfect periodic structure could pass, with ideal contacts, and isn't a resistivity: a real line conducts far less once it's longer than a mean free path, and roughness can scatter its surface's states most.", "method": "Plane-wave PAW DFT in VASP, in r²SCAN, PBEsol, RPBE and PBEsol+SOC, at 450 eV, with the datasets H, N and Ta_pv, about 13 Å of vacuum and no dipole correction. The structure is r²SCAN's, and in PBEsol and RPBE it's scaled evenly to that method's own bulk volume, without being relaxed again. PBEsol+SOC adds spin–orbit coupling to PBEsol's converged potential, without further self-consistency. The self-consistent run, which gives the work function, has a Gaussian smearing of 0.06 eV, and k-points that span 60 Å or more. In its fixed potential we took the bands and their slopes at 240 k-points in r²SCAN. Our own script then continued each level linearly across its cell of that mesh, found the chemical potential at 300 K, and averaged the number of open channels over the electrons' energies. The bulk's values are calculated likewise, along the same direction. The nominal thickness is that of a layer that holds the conductor's atoms at the bulk's mean volume for an atom. The adsorption energy is over the bare film and half of a molecule of H2, at 0 K and with no zero-point energy, so a negative one binds. 1 fΩ m² is 10⁻¹⁵ Ω m², and one quantum is 77.5 µS.", "structure_found_by": "It's a flat cut through the crystal. It keeps r²SCAN's bulk lattice along its plane, in the shortest repeat. PBEsol relaxed all its atoms, both as cut and from a shaken start with no symmetry. The shaken one ended no lower, to within 5 meV, so r²SCAN then relaxed the other. Longer repeats and other packings weren't searched, so it needn't be the lowest form, and a real film might reconstruct or break up. One H atom in each 2 of those repeats was then set on the upper face at 6 places in turn, and the whole film was shaken and relaxed in PBEsol. Those ended up to 0.14 eV apart, and r²SCAN relaxed the lowest, in any symmetry that it nearly had and that cost it no energy. It did the same for the next that was over 0.02 eV higher, and this is the lower of the two. Other coverages, other orders and starts beneath the face weren't tried. The cover has one atom in every 2 repeats of the bare film, or 6.7 per nm². It's perfectly ordered, so it changes the bands but scatters nothing. Its atoms lie 2.9 Å apart, in rows that are 5.1 Å apart and run at 60° to [11-20] and 30° to [1-100]. r²SCAN's relaxation has 0.1 eV of smearing, and k-points that span 40 Å or more. With those it also tried a start with parallel moments and one with mixed signs. Moments lowered it, but were all under 0.1 μB once it had relaxed again, so the final runs start with no spin. r²SCAN was also searched again with its final run's settings, from parallel and mixed moments, and the lowest settled state is taken if it's over 3 meV lower, in that method alone and with no further relaxation. Another magnetic order may be lower still. The bare film, with which it's compared, is magnetic.", "tests": "Our sums gave free electrons' exact conductance within 1% in one, two and three dimensions, but they can miscount at a node or a small gap, usually upwards, unless the mesh there is very fine. Several metals' bulk conductances are within about 1% of those that a second code, our DFT code, gave by another method, and CoSi's and CuAl2's within 3%. A finer mesh moved most tested bulks' by at most about 1%. In seven films, of Cu, Ru, Mo, NiAl, MoP, CoSi and NbAs, a cutoff of 600 eV, 5 Å more vacuum, denser k-points or a finer mesh for the bands moved r²SCAN's conductance by at most 1.1%, its excess energy by 0.4% and its work function by 0.03 eV (0.7%). ", "lab_check": "The conductance hasn't been checked against measurements. The work functions missed our check, on 24 clean faces of ten elements, in films of 1.5 nm or more, against Derry, Kern and Worth's recommended values (as arXiv:1902.07811 quotes them). On average r²SCAN's were 0.28 eV (5.9%) off, PBEsol's 0.20 eV (4.2%) and RPBE's 0.41 eV (8.7%), mostly too low, where our mark was 5%. Their changes between faces were 38 to 43% off, against a mark of 35%, though about 89% had the right sign.", "doubts": ["Some of these results are doubtful; see the notes after them."], "results": {"r²SCAN": {"ballistic_conductance_along": {"[11-20]": {"in_quanta_of_2e2_over_h_per_nm_of_width": 4.25, "per_area_of_the_cross_section_per_fOhm_m2": 0.253, "the_bulk's_per_fOhm_m2": 0.0358, "over_the_bulk's": 7.09, "over_the_bare_film's": 0.66, "quanta_with_the_chemical_potential_shifted_by_eV": {"-0.2": 5.85, "-0.1": 5.0, "+0.1": 3.43, "+0.2": 3.47}, "percent_in_the_up_spin": 29, "conductivity_over_the_bulk's_if_all_states_had_one_lifetime": 6.06}, "[1-100]": {"in_quanta_of_2e2_over_h_per_nm_of_width": 4.24, "per_area_of_the_cross_section_per_fOhm_m2": 0.253, "the_bulk's_per_fOhm_m2": 0.0358, "over_the_bulk's": 7.07, "over_the_bare_film's": 0.677, "quanta_with_the_chemical_potential_shifted_by_eV": {"-0.2": 5.95, "-0.1": 5.02, "+0.1": 3.47, "+0.2": 3.56}, "percent_in_the_up_spin": 30, "conductivity_over_the_bulk's_if_all_states_had_one_lifetime": 6.17}}, "density_of_states_at_the_chemical_potential_per_eV_and_atom_of_the_conductor": 0.201, "the_bulk's_density_of_states": 0.0277, "mean_of_the_two_faces'_work_functions_eV": 4.97, "adsorption_energy_eV_per_atom": -1.42, "moments_in_the_atoms'_spheres_muB": {"least": 0.0, "most": 0.17, "sum": 0.34}, "another_state_of_the_spins": {"from": "the relaxation's own state, so the values above are from larger starting moments", "the_cell's_energy_over_the_state_above_eV": 0.005, "moments_muB": "none", "conductance_per_area_per_fOhm_m2": {"[11-20]": 0.287, "[1-100]": 0.29}}}, "PBEsol": {"lengths_scaled_by": 0.9952, "ballistic_conductance_along": {"[11-20]": {"in_quanta_of_2e2_over_h_per_nm_of_width": 5.36, "per_area_of_the_cross_section_per_fOhm_m2": 0.321, "the_bulk's_per_fOhm_m2": 0.0464, "over_the_bulk's": 6.92, "over_the_bare_film's": 0.624, "quanta_with_the_chemical_potential_shifted_by_eV": {"-0.2": 6.56, "-0.1": 5.85, "+0.1": 5.04, "+0.2": 4.55}, "conductivity_over_the_bulk's_if_all_states_had_one_lifetime": 5.95}, "[1-100]": {"in_quanta_of_2e2_over_h_per_nm_of_width": 5.49, "per_area_of_the_cross_section_per_fOhm_m2": 0.329, "the_bulk's_per_fOhm_m2": 0.0464, "over_the_bulk's": 7.1, "over_the_bare_film's": 0.643, "quanta_with_the_chemical_potential_shifted_by_eV": {"-0.2": 6.55, "-0.1": 5.89, "+0.1": 5.2, "+0.2": 4.7}, "conductivity_over_the_bulk's_if_all_states_had_one_lifetime": 6.19}}, "density_of_states_at_the_chemical_potential_per_eV_and_atom_of_the_conductor": 0.222, "the_bulk's_density_of_states": 0.0345, "mean_of_the_two_faces'_work_functions_eV": 4.97, "adsorption_energy_eV_per_atom": -1.45}, "RPBE": {"lengths_scaled_by": 1.0087, "ballistic_conductance_along": {"[11-20]": {"in_quanta_of_2e2_over_h_per_nm_of_width": 4.96, "per_area_of_the_cross_section_per_fOhm_m2": 0.294, "the_bulk's_per_fOhm_m2": 0.0413, "over_the_bulk's": 7.1, "over_the_bare_film's": 0.577, "quanta_with_the_chemical_potential_shifted_by_eV": {"-0.2": 6.77, "-0.1": 5.95, "+0.1": 4.42, "+0.2": 4.11}, "conductivity_over_the_bulk's_if_all_states_had_one_lifetime": 5.83}, "[1-100]": {"in_quanta_of_2e2_over_h_per_nm_of_width": 5.05, "per_area_of_the_cross_section_per_fOhm_m2": 0.299, "the_bulk's_per_fOhm_m2": 0.0413, "over_the_bulk's": 7.23, "over_the_bare_film's": 0.591, "quanta_with_the_chemical_potential_shifted_by_eV": {"-0.2": 6.84, "-0.1": 6.0, "+0.1": 4.56, "+0.2": 4.24}, "conductivity_over_the_bulk's_if_all_states_had_one_lifetime": 5.99}}, "density_of_states_at_the_chemical_potential_per_eV_and_atom_of_the_conductor": 0.235, "the_bulk's_density_of_states": 0.034, "mean_of_the_two_faces'_work_functions_eV": 4.77, "adsorption_energy_eV_per_atom": -1.18}, "PBEsol+SOC": {"lengths_scaled_by": 0.9952, "ballistic_conductance_along": {"[11-20]": {"in_quanta_of_2e2_over_h_per_nm_of_width": 5.0, "per_area_of_the_cross_section_per_fOhm_m2": 0.3, "the_bulk's_per_fOhm_m2": 0.019, "over_the_bulk's": 15.8, "over_the_bare_film's": 0.611, "quanta_with_the_chemical_potential_shifted_by_eV": {"-0.2": 5.81, "-0.1": 5.31, "+0.1": 4.39, "+0.2": 4.29}, "conductivity_over_the_bulk's_if_all_states_had_one_lifetime": 14.4}, "[1-100]": {"in_quanta_of_2e2_over_h_per_nm_of_width": 5.09, "per_area_of_the_cross_section_per_fOhm_m2": 0.305, "the_bulk's_per_fOhm_m2": 0.019, "over_the_bulk's": 16.1, "over_the_bare_film's": 0.629, "quanta_with_the_chemical_potential_shifted_by_eV": {"-0.2": 5.88, "-0.1": 5.38, "+0.1": 4.52, "+0.2": 4.44}, "conductivity_over_the_bulk's_if_all_states_had_one_lifetime": 15.1}}, "density_of_states_at_the_chemical_potential_per_eV_and_atom_of_the_conductor": 0.216, "the_bulk's_density_of_states": 0.0251}}, "agreement_on_the_conductance_per_area": {"[11-20]": {"range_across_methods_as_percent_of_their_mean": 23, "it_is": "above the bulk's in every method"}, "[1-100]": {"range_across_methods_as_percent_of_their_mean": 26, "it_is": "above the bulk's in every method"}}, "inside_the_film": {"about": "In r²SCAN. The shares of the conductance along [11-20] weigh each state by its projections on the atoms' spheres, which favour d orbitals.", "layers": 9, "spacings_of_the_top_layers_in_the_bulk_and_here_A": [[1.443, 1.453], [1.443, 1.43], [1.443, 1.443]], "the_cover": {"atoms_per_nm2": 6.7, "height_over_the_conductor's_highest_atom_A": 1.0, "bonds_within_1.25_times_its_shortest_A": {"Ta": [1.98, 1.99, 1.99]}, "percent_of_the_conductance": 0.0}, "percent_of_the_conductance_by_layer_from_the_top": [["Ta2", 8.9], ["N2", 0.9], ["Ta2", 2.7], ["N2", 0.2], ["Ta2", 3.0], ["N2", 0.3], ["Ta2", 6.9], ["N2", 3.0], ["Ta2", 74.1]]}, "structure_in_r²SCAN": {"repeat_A": [[4.4058, 2.5437, 0.0], [-1.4686, 2.5437, 0.0]], "currents'_directions": {"[11-20]": [1.0, 0.0, 0.0], "[1-100]": [0.0, -1.0, 0.0]}, "atoms_A": [["Ta", -0.006, 0.004, 7.422], ["N", 2.932, 1.7, 8.894], ["Ta", -0.005, 0.004, 10.307], ["N", 2.933, 1.7, 11.763], ["Ta", -0.004, 0.004, 13.203], ["N", 2.933, 1.7, 14.653], ["Ta", -0.002, 0.006, 16.098], ["N", 2.936, 1.702, 17.523], ["Ta", -0.03, -0.011, 18.982], ["Ta", 1.463, 2.547, 7.422], ["N", 4.4, 4.243, 8.894], ["Ta", 1.463, 2.548, 10.307], ["N", 4.401, 4.244, 11.764], ["Ta", 1.465, 2.548, 13.203], ["N", 4.403, 4.245, 14.655], ["Ta", 1.465, 2.548, 16.096], ["N", 4.404, 4.245, 17.532], ["Ta", 1.49, 2.563, 18.978], ["H", 1.455, 0.847, 19.981]]}, "notes_on_the_results": {"doubts": ["It has moments in r²SCAN, unlike the bulk in these runs. r²SCAN tends to overestimate a metal's moments, so they may be too large or spurious.", "Only r²SCAN's values are of a state with spin, as the other methods' final runs have none, which is part of their spread.", "In r²SCAN its moments gain under 5 meV, and weren't checked on denser k-points, so the state with no spin may be as low.", "In r²SCAN two starts ended in different states of the spins. ", "Of the bare film. The methods differ by over half on the largest moment, which is part of their spread."]}, "run_times": ["r²SCAN relaxation of a bulk crystal, in VASP, 4 runs (1 to 2 atoms): 11 to 44 s each on 16 vCPUs (AMD EPYC, Intel Xeon).", "r²SCAN bands of a bulk crystal, in VASP (2 atoms): 494 s on 16 vCPUs (AMD EPYC).", "PBEsol relaxation of a bulk crystal, in VASP, 4 runs (1 to 2 atoms): 5 to 15 s each on 16 vCPUs (AMD EPYC, Intel Xeon).", "PBEsol bands of a bulk crystal, in VASP (2 atoms): 133 s on 16 vCPUs (Intel Xeon).", "RPBE relaxation of a bulk crystal, in VASP, 4 runs (1 to 2 atoms): 8 to 30 s each on 16 vCPUs (AMD EPYC).", "RPBE bands of a bulk crystal, in VASP (2 atoms): 160 s on 16 vCPUs (AMD EPYC).", "PBEsol bands with spin–orbit coupling of a bulk crystal, in VASP (2 atoms): 772 s on 16 vCPUs (AMD EPYC).", "PBEsol relaxation of a film, in VASP, 10 runs (9 to 19 atoms): 91 to 2,147 s each on 16 vCPUs (AMD EPYC, Intel Xeon).", "r²SCAN relaxation of a film, in VASP, 6 runs (9 to 19 atoms): 211 to 2,194 s each on 16 vCPUs (AMD EPYC, Intel Xeon).", "r²SCAN single point of a film, in VASP, 15 runs (9 to 19 atoms): 148 to 4,470 s each on 16 vCPUs (AMD EPYC, Intel Xeon).", "r²SCAN bands of a film, in VASP, 4 runs (9 to 19 atoms): 982 to 8,882 s each on 16 vCPUs (AMD EPYC).", "r²SCAN single point of a bulk crystal, in VASP, 2 runs (1 to 2 atoms): 32 to 65 s each on 16 vCPUs (Intel Xeon).", "PBEsol bands of a film, in VASP, 2 runs (9 to 19 atoms): 888 to 4,625 s each on 16 vCPUs (AMD EPYC).", "PBEsol single point of a film, in VASP, 3 runs (9 atoms): 133 to 416 s each on 16 vCPUs (AMD EPYC, Intel Xeon).", "PBEsol single point of a bulk crystal, in VASP, 2 runs (1 to 2 atoms): 11 to 13 s each on 16 vCPUs (AMD EPYC).", "RPBE bands of a film, in VASP, 2 runs (9 to 19 atoms): 416 to 3,909 s each on 16 vCPUs (AMD EPYC).", "RPBE single point of a film, in VASP, 3 runs (9 atoms): 296 to 435 s each on 16 vCPUs (AMD EPYC).", "RPBE single point of a bulk crystal, in VASP, 2 runs (1 to 2 atoms): 8 to 24 s each on 16 vCPUs (AMD EPYC).", "PBEsol bands with spin–orbit coupling of a film, in VASP, 2 runs (9 to 19 atoms): 686 to 6,223 s each on 16 vCPUs (AMD EPYC, Intel Xeon).", "PBEsol relaxation of a film, in VASP, which ended unfinished (19 atoms): 3,648 s on 16 vCPUs (Intel Xeon).", "r²SCAN relaxation of a molecule, in VASP, 2 runs (2 atoms): 26 to 31 s each on 16 vCPUs (AMD EPYC).", "r²SCAN single point of a molecule, in VASP (2 atoms): 12 s on 16 vCPUs (AMD EPYC).", "PBEsol relaxation of a molecule, in VASP, 2 runs (2 atoms): 6 to 11 s each on 16 vCPUs (AMD EPYC, Intel Xeon).", "PBEsol single point of a molecule, in VASP (2 atoms): 7 s on 16 vCPUs (AMD EPYC).", "RPBE relaxation of a molecule, in VASP, 2 runs (2 atoms): 6 to 25 s each on 16 vCPUs (AMD EPYC).", "RPBE single point of a molecule, in VASP (2 atoms): 8 s on 16 vCPUs (AMD EPYC)."]}